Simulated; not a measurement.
{"formula": "Ti4C3N", "space_group": "Pm-3m", "property": "lattice thermal conductivity", "of": {"temperature_K": 300}, "method": {"name": "the phonons' Boltzmann equation with three-phonon, four-phonon and isotope scattering but none by electrons, and wave-like tunnelling between branches, on forces from r²SCAN", "program": "The DFT code, phono3py 4.13 and FourPhonon 1.3, with our own scripts for the force constants", "known_error": "In our test on six metals, against the lattice's part in published calculations that have the electrons' scattering, three came within 15% and three were about 2 to 4 times too high, and four carbides and nitrides that we checked for their high values were 4 to 9 times too high."}, "notes": ["The conductivity is the ordered model's. Scattering by disorder is left out, so the disordered alloy's may be several times lower, above all where it mixes unlike masses.", "The conductivity is a mean over directions, for the perfect lattice as it is at 0 K, whether or not that survives to this temperature.", "The force constants were fitted to the forces in 62 randomly displaced supercells, without the long-range forces of Born charges, which need a gap.", "In r²SCAN the crystal has no gap, or one of under 0.1 eV. Heat that electrons carry, which is most of a good metal's, is left out, and so is their scattering of phonons. In our test, InAs, InSb and black phosphorus, whose calculated gaps are under 0.1 eV, came within 13% of their measured conductivities. Cu, TiC and θ-TaN came within 15% of the lattice's part in published calculations that have that scattering, but W was 4 times as high. Al was about 2 to 3.5 times as high as published even without it. TiN, HfN, TaC and NbC, which were checked for their high values, were 4 to 9 times as high as published lattice parts.", "The strongest bonds set the cubic forces' share, which says little of a loosely held atom.", "The carriers' medians are weighted by the heat that each mode carries, and that of the free path needn't be the product of the other two. These medians follow whichever modes still carry the heat, so more scattering can raise them.", "Branches are counted from the lowest at each wavevector.", "The phonons' mesh has 1,331 wavevectors, and a listed mode's share of the heat is that of all its equivalent wavevectors together. The modes nearest Γ also stand for the longer waves that the mesh misses, so their shares, and those of the lowest frequencies, depend on the mesh.", "Tunnelling between branches is in the conductivity, and is left out of the shares of the heat and of the medians. Tunnelling isn't calculated again for any figure in grains, with one isotope or without four-phonon scattering.", "The grains' walls are taken to scatter every phonon.", "The heat capacity and the diffusivity too are the vibrations' alone.", "The supercells' electrons are smeared by 0.2 eV, which weakens any anomaly that comes from the Fermi surface.", "Wavevectors q are in the reciprocal axes of the conventional cell."], "structure": {"cell": {"a": 4.301}, "sites": [["Ti", "1a", 0, 0, 0], ["Ti", "3c", 0, 0.5, 0.5], ["C", "3d", 0.5, 0, 0], ["N", "1b", 0.5, 0.5, 0.5]], "relaxed_in": "r²SCAN", "starting_structure": "an ordered model of a disordered alloy, made by putting other elements into a structure from the Materials Project or the Crystallography Open Database and relaxing it with the learned potential PET-OMat"}, "values": {"conductivity_W_per_m_K": 39, "isotopically_pure_conductivity_W_per_m_K": 42, "conductivity_in_100_nm_grains_W_per_m_K": 21, "lattice_thermal_diffusivity_mm2_per_s": 14, "isochoric_heat_capacity_MJ_per_m3_K": 2.89, "heat_carriers": {"median_free_path_nm": 74, "median_speed_km_per_s": 5.4, "median_lifetime_ps": 13, "percent_of_heat_capacity_that_carries_half_the_heat": 1.5}, "frequency_below_which_heat_is_carried_cm-1": {"50%": 155, "90%": 349}, "percent_of_heat_by_frequency_cm-1": {"0 to 100": 27, "100 to 200": 38, "200 to 300": 22, "300 to 400": 7, "400 to 500": 1, "500 to 600": 2, "over 600": 3}, "percent_of_heat_by_branch": {"1": 17, "2": 36, "3": 25, "4": 4, "5": 2, "6": 1, "7 to 24": 15}, "modes_that_carry_the_most_heat": [{"branch": 2, "at": "q = (1/11, 0, 0)", "equivalent_wavevectors": 6, "frequency_cm-1": 44, "speed_km_per_s": 6.2, "lifetime_ps": 110, "percent_of_heat": 4.8}, {"branch": 1, "at": "q = (1/11, 0, 0)", "equivalent_wavevectors": 6, "frequency_cm-1": 44, "speed_km_per_s": 6.2, "lifetime_ps": 110, "percent_of_heat": 4.8}, {"branch": 3, "at": "q = (1/11, 1/11, 0)", "equivalent_wavevectors": 12, "frequency_cm-1": 102, "speed_km_per_s": 9.6, "lifetime_ps": 27, "percent_of_heat": 4.7}, {"branch": 3, "at": "q = (1/11, 0, 0)", "equivalent_wavevectors": 6, "frequency_cm-1": 72, "speed_km_per_s": 9.8, "lifetime_ps": 36, "percent_of_heat": 3.7}, {"branch": 2, "at": "q = (2/11, 1/11, 0)", "equivalent_wavevectors": 24, "frequency_cm-1": 97, "speed_km_per_s": 5.9, "lifetime_ps": 36, "percent_of_heat": 3.7}, {"branch": 3, "at": "q = (1/11, 1/11, 1/11)", "equivalent_wavevectors": 8, "frequency_cm-1": 124, "speed_km_per_s": 9.5, "lifetime_ps": 37, "percent_of_heat": 3.6}, {"branch": 1, "at": "q = (1/11, 1/11, 0)", "equivalent_wavevectors": 12, "frequency_cm-1": 63, "speed_km_per_s": 6.2, "lifetime_ps": 49, "percent_of_heat": 3.6}, {"branch": 3, "at": "q = (2/11, 1/11, 1/11)", "equivalent_wavevectors": 24, "frequency_cm-1": 167, "speed_km_per_s": 8.4, "lifetime_ps": 13, "percent_of_heat": 2.5}], "heat_capacity_weighted_anharmonic_linewidth_percent_of_frequency": 0.61, "cubic_forces_at_classical_thermal_displacements_percent_of_harmonic": 9, "four_phonon_percent_of_heat_carrying_phonons_scattering": 2, "tunnelling_percent_of_conductivity": 1}, "ground_state": {"method": "r²SCAN", "program": "dft", "energy_above_hull_meV_per_atom": 0, "magnetic_order": "none"}, "notes_on_the_results": {"notes": ["The conductivity would be 3% higher without four-phonon scattering, and 1% higher in the relaxation-time approximation.", "Our own correction for the longest sound waves, which phono3py's mesh samples poorly, gives 11% of the conductivity.", "A separate calculation of its harmonic spectrum, by frozen waves, found no imaginary mode at its own wavevectors."]}, "run_times": {"this_property": ["Drawing of randomly displaced supercells: 1 s on 4 vCPUs (AMD EPYC).", "r²SCAN single point, 66 runs: from 8 s (24 atoms, 72 k-points) to 47 s (40 atoms, 128 k-points) on 16 vCPUs (AMD EPYC), summing to 19 min.", "phono3py and FourPhonon, phonon Boltzmann transport with three-phonon scattering and randomly sampled four-phonon processes, after a fit of force constants to given forces (8 atoms, 1,331 three-phonon q-points): 55 s on 16 vCPUs (AMD EPYC).", "Together these used 5.4 vCPU-hours."]}}